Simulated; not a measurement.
{"formula": "K3GaO3", "space_group": "C2/m", "property": "band gap under pressure", "method": {"name": "r²SCAN, from cells of slightly less and more volume with the shape and atoms relaxed, at 0 K", "program": "dft", "known_error": "In our tests of r²SCAN on nine mostly stiff crystals without moments, the gap's dE/d ln V was on average 1.0 eV from the measured one and its dE/dP 7 meV per GPa, though a soft crystal's error per GPa can be many times that."}, "notes": ["The remaining notes are on the crystal's structure and ground state.", "The gap in r²SCAN is typically 20 to 30% too narrow, by our tests."], "values": {"gap_slope_with_pressure_meV_per_GPa": 87.3, "gap_slope_with_log_volume_eV": -3.73, "least_direct_gap_slope_with_log_volume_eV": -3.73, "hydrostatic_bulk_modulus_GPa": 42.7}, "structure": {"cell": {"a": 7.108, "b": 11.042, "c": 6.453, "beta": 101.98}, "sites": [["K", "4g", 0, 0.1918, 0], ["K", "4h", 0, 0.2593, 0.5], ["K", "4i", 0.3735, 0, 0.1481], ["Ga", "4i", 0.1706, 0, 0.6471], ["O", "4i", 0.0978, 0, 0.3427], ["O", "8j", 0.2074, 0.3632, 0.2342]], "relaxed_in": "r²SCAN", "starting_structure": "a calculated one from the Materials Project"}, "ground_state": {"method": "r²SCAN", "program": "dft", "energy_above_hull_meV_per_atom": 0, "band_gap_eV": 3.33, "magnetic_order": "none"}, "notes_on_the_results": {"notes": ["With 2% less and more volume (steps of 0.02 in ln V), and the shape and atoms relaxed, the pressure changes by +0.90 and −0.81 GPa, which is a bulk modulus of 42.7 GPa. Each 1% of volume changes a by 0.15%, b by 0.46% and c by 0.39%, and the angles too.", "The r²SCAN gap changes by +75 meV when squeezed and by −74 meV when stretched, so dE/d ln V is −3.73 eV and dE/dP is 87.3 meV per GPa.", "The gap stays direct, so the least direct gap has nearly the same slope."]}, "run_times": {"this_property": ["r²SCAN relaxation in a fixed cell, 9 runs (14 atoms, 160 k-points): from 9 s (2 steps) to 22 s (5 steps) on 16 vCPUs (AMD EPYC), summing to 2.2 min.", "r²SCAN single point with band energies, 3 runs (14 atoms): from 20 s (36 k-points, bands at 44 k-points) to 24 s (36 k-points, bands at 51 k-points) on 4 vCPUs (AMD EPYC), summing to 68 s.", "Together these used 39 vCPU-minutes."]}}